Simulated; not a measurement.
{"material": "amorphous SiO₂/largely crystalline HfO₂ with an oxide layer of 75% V and 25% Ge", "family": "dipole layers between amorphous silica and largely crystalline hafnia", "design": {"dopant": "Ge", "codopant": "V", "share": 75}, "added_cations_1e14_per_cm2": {"Ge": 1.81, "V": 5.44}, "method": "Learned potentials made this structure. NEP89 quenched the two films, and PET-MAD relaxed them, and then, with every mass set to 25 u, melted the middle of the stack at 5000 K, held it at 3200 K for 4.5 ps, cooled it to 1400 K in 9 ps and then to 100 K, and relaxed it. r²SCAN at 500 eV (PAW, Γ point, dipole correction) then relaxed it for up to 12 steps, towards 0.12 eV/Å. Atoms tagged 0 stayed where the potentials put them, and those tagged 2 moved as one body. The undoped stacks' and crystalline oxides' values were calculated beforehand in the DFT code, with the same PAW files. A threshold shift is the vacuum step of a blank, which is the same stack with a layer of HfO₂, less this stack's.", "check_against_measurements": "This method missed its check: for six elements, differences between mean shifts were 0.32 V off, where 0.25 was allowed and predicting no change gives 0.44. That supports a large change's direction, and not its size. The other quantities are unchecked. No measured shift was compared for Ge. No measured shift was compared for V.", "limits": "There is no silicon channel, gate metal or fixed charge, and the layer was put at the interface by hand. The potentials have no explicit long-range electrostatics. PET-MAD's energies favour large dipoles more than r²SCAN's do, so it probably exaggerates differences between layers. The slab's free faces can set its gap. The melt's height is fixed by an assumed volume for each oxide, which the added thickness mostly repeats.", "note": "This is one small glass. Its step scatters from glass to glass by 0.6 to 1.2 V, depending on the layer, so only the mean of many is a prediction. A state's shares are as the DFT code divides it among the atoms, and another division would give other shares.", "zero_of_the_shifts": "The blank only adds HfO₂ to HfO₂, which should shift nothing, yet its vacuum step lies 0.26 ± 0.05 V from that of the stack with no layer, for an unknown cause. So the zero of these shifts is unsure by about that much, and those from the blank were mostly more negative than the measured ones.", "threshold_shift_of_all_cells_V": {"mean": -0.283, "standard_error": 0.065, "cells": 126, "mean_from_the_stack_with_no_layer": -0.012}, "r2SCAN": {"vacuum_step_hafnia_less_silica_eV": -0.809, "slab_gap_eV": 1.683, "highest_filled_state_shares": {"Si": 0.0, "O": 0.95, "Hf": 0.05, "V": 0.0, "Ge": 0.0}, "lowest_empty_state_shares": {"Si": 0.0, "O": 0.26, "Hf": 0.01, "V": 0.72, "Ge": 0.01}, "threshold_shift_V": -0.043, "largest_force_left_eV_per_angstrom": 0.103, "dopants": {"Ge": {"effective_coordination_number": 4.37, "oxygen_bond_angstrom": 1.792, "share_of_its_oxygens_on_Si": 0.22, "share_of_its_oxygens_on_Hf": 0.44}, "V": {"effective_coordination_number": 4.12, "oxygen_bond_angstrom": 1.729, "share_of_its_oxygens_on_Si": 0.26, "share_of_its_oxygens_on_Hf": 0.43}}, "Si_O_Si_bridges": 44, "oxygens_on_one_Si": 9, "O_O_bonds": 0}, "structure_from_the_learned_potentials": {"cell_angstrom": [10.5, 10.5, 30.0], "elements": "Si O Si O O O O O O Si O O O O Si Si O Si O Si O O O O Si O Si Si O O Si O O Si Si Si O O O Si O Si O O O Si Si Si Si O O O O O O O O O O O Si Si O O Si O O Si O O O O O O O Hf Hf O O Hf O O O Hf O O Hf O Hf O O Hf O Hf O O Hf Hf O O Hf O O Hf O O O O Hf Hf Hf O O O O O Hf O Hf O O O O O O O O Hf Hf O O O Hf Hf Hf O O O O O O Hf Hf O V Ge O O O O O O O V O O V V O Ge O V O O O O O V O O O", "tags": "000101000011010100011110011110011111011001010010000110010001110111100011112121111121212121212111112212112121222211122122222112111221221212221222111111111111111111111111111", "positions_angstrom": [[9.522, 5.212, 6.582], [1.116, 10.161, 7.792], [8.882, 2.516, 6.575], [1.896, 9.569, 11.667], [2.77, 6.05, 5.749], [8.092, 3.266, 12.434], [8.828, 3.955, 5.798], [6.67, 3.954, 9.148], [2.35, 8.626, 5.867], [1.227, 9.735, 6.203], [0.643, 7.733, 12.917], [6.305, 7.092, 11.571], [7.623, 1.512, 6.308], [4.469, 8.109, 10.393], [9.323, 7.994, 6.522], [3.371, 4.392, 9.322], [2.025, 3.406, 5.487], [4.542, 7.228, 9.032], [2.175, 1.933, 7.538], [2.77, 0.343, 11.282], [8.51, 1.211, 10.797], [0.693, 1.824, 9.633], [2.074, 1.748, 11.755], [5.944, 7.46, 8.214], [6.15, 8.318, 6.834], [4.069, 0.454, 12.27], [7.616, 7.962, 11.383], [10.004, 7.993, 9.63], [2.882, 0.396, 9.66], [8.635, 5.38, 7.95], [1.447, 2.0, 6.08], [7.331, 9.431, 10.722], [6.143, 2.135, 11.083], [6.698, 1.005, 14.754], [9.282, 4.161, 11.838], [1.244, 2.804, 10.837], [1.71, 0.561, 5.36], [4.252, 3.078, 9.616], [6.683, 9.936, 15.229], [3.375, 7.465, 6.318], [9.518, 6.581, 5.739], [7.509, 1.856, 11.914], [7.717, 8.217, 6.414], [4.262, 5.708, 9.622], [3.365, 7.484, 7.943], [2.111, 4.739, 6.463], [1.67, 7.971, 11.672], [8.258, 4.146, 8.925], [6.875, 0.624, 7.474], [3.033, 4.495, 7.759], [9.944, 7.774, 8.028], [7.334, 0.988, 13.26], [0.165, 3.352, 11.879], [5.924, 9.937, 6.926], [8.842, 2.826, 8.173], [9.858, 9.586, 9.97], [4.935, 7.755, 5.862], [0.576, 4.932, 6.962], [10.242, 9.147, 5.833], [0.906, 7.512, 10.29], [8.429, 10.339, 9.928], [5.786, 2.662, 9.589], [5.98, 1.523, 8.466], [8.738, 7.284, 10.386], [4.667, 7.389, 11.986], [9.01, 4.454, 10.29], [7.17, 2.036, 15.908], [1.67, 0.915, 8.69], [10.326, 1.927, 6.203], [8.086, 10.448, 8.319], [2.046, 4.085, 10.226], [2.911, 5.062, 14.982], [8.452, 1.113, 20.955], [3.473, 6.75, 18.75], [1.449, 4.669, 24.636], [2.843, 6.19, 16.791], [8.454, 6.114, 23.106], [8.417, 3.61, 20.336], [5.104, 8.892, 20.604], [8.412, 10.463, 19.147], [8.445, 8.895, 20.498], [4.254, 1.543, 17.378], [6.697, 2.278, 22.63], [10.156, 2.334, 20.568], [1.442, 2.226, 24.573], [6.672, 4.071, 18.126], [3.198, 3.522, 24.212], [8.496, 6.304, 20.926], [6.699, 3.528, 24.216], [1.22, 5.062, 17.213], [4.952, 9.92, 24.632], [1.296, 10.332, 19.284], [10.196, 7.521, 22.615], [3.19, 7.804, 20.494], [10.108, 1.121, 18.93], [3.216, 9.695, 19.204], [5.65, 3.098, 16.696], [5.061, 10.45, 19.313], [6.702, 10.248, 22.819], [8.455, 9.926, 24.63], [6.602, 2.491, 20.559], [3.202, 4.992, 22.82], [1.463, 6.458, 20.948], [6.774, 7.739, 20.541], [10.198, 10.248, 22.809], [4.875, 8.479, 13.278], [3.197, 2.271, 22.624], [9.409, 3.878, 17.625], [4.952, 0.863, 23.11], [10.202, 8.775, 24.198], [1.45, 0.86, 23.098], [10.191, 2.275, 22.619], [1.829, 10.497, 17.195], [0.76, 3.688, 19.515], [6.65, 9.193, 18.569], [8.45, 2.233, 24.582], [4.952, 6.111, 23.109], [3.837, 3.32, 13.014], [3.203, 8.774, 24.202], [6.712, 7.526, 22.624], [3.205, 7.52, 22.62], [3.204, 10.244, 22.812], [4.946, 4.672, 24.64], [3.968, 9.967, 15.61], [1.346, 8.887, 20.664], [1.451, 7.478, 24.568], [5.18, 3.778, 20.328], [10.269, 7.539, 20.528], [8.327, 5.066, 18.996], [8.462, 7.482, 24.581], [6.701, 4.999, 22.827], [5.119, 1.046, 20.928], [8.45, 0.867, 23.104], [1.451, 6.106, 23.102], [5.027, 5.296, 19.126], [4.945, 2.229, 24.586], [6.741, 1.241, 18.951], [4.957, 7.479, 24.579], [8.451, 4.677, 24.637], [10.201, 4.993, 22.816], [4.898, 6.425, 20.94], [6.707, 8.776, 24.208], [10.197, 3.522, 24.208], [1.453, 9.92, 24.623], [4.232, 4.717, 13.999], [3.798, 1.648, 13.523], [2.977, 7.151, 12.027], [8.332, 8.102, 12.875], [5.168, 1.592, 14.621], [1.272, 1.097, 20.876], [9.743, 6.904, 15.02], [5.495, 4.275, 15.089], [1.301, 7.603, 16.851], [7.291, 9.0, 16.789], [5.911, 7.989, 16.331], [9.874, 6.449, 18.734], [4.748, 8.645, 15.047], [2.733, 1.174, 16.476], [10.242, 8.995, 18.692], [10.21, 7.657, 17.432], [9.401, 5.478, 12.735], [9.644, 7.054, 13.433], [8.51, 7.762, 16.903], [4.769, 5.887, 12.917], [8.34, 10.328, 17.102], [6.745, 6.409, 19.012], [3.655, 7.421, 15.439], [0.586, 3.667, 17.813], [2.514, 1.419, 14.737], [4.17, 4.63, 17.414], [1.655, 2.471, 17.032]]}, "structure_after_r2SCAN": {"cell_angstrom": [10.5, 10.5, 30.0], "elements": "Si O Si O O O O O O Si O O O O Si Si O Si O Si O O O O Si O Si Si O O Si O O Si Si Si O O O Si O Si O O O Si Si Si Si O O O O O O O O O O O Si Si O O Si O O Si O O O O O O O Hf Hf O O Hf O O O Hf O O Hf O Hf O O Hf O Hf O O Hf Hf O O Hf O O Hf O O O O Hf Hf Hf O O O O O Hf O Hf O O O O O O O O Hf Hf O O O Hf Hf Hf O O O O O O Hf Hf O V Ge O O O O O O O V O O V V O Ge O V O O O O O V O O O", "tags": "000101000011010100011110011110011111011001010010000110010001110111100011112121111121212121212111112212112121222211122122222112111221221212221222111111111111111111111111111", "positions_angstrom": [[9.522, 5.212, 6.582], [1.116, 10.161, 7.792], [8.882, 2.516, 6.575], [1.961, 9.462, 11.651], [2.77, 6.05, 5.749], [8.141, 3.152, 12.482], [8.828, 3.955, 5.798], [6.67, 3.954, 9.148], [2.35, 8.626, 5.867], [1.227, 9.735, 6.203], [0.615, 7.584, 12.717], [6.356, 7.059, 11.419], [7.623, 1.512, 6.308], [4.46, 8.13, 10.364], [9.323, 7.994, 6.522], [3.38, 4.385, 9.318], [2.025, 3.406, 5.487], [4.542, 7.228, 9.032], [2.175, 1.933, 7.538], [2.808, 0.241, 11.209], [8.544, 1.193, 10.767], [0.699, 1.814, 9.636], [2.101, 1.652, 11.709], [5.944, 7.46, 8.214], [6.15, 8.318, 6.834], [4.142, 0.381, 12.115], [7.673, 7.915, 11.329], [10.074, 7.996, 9.606], [2.888, 0.339, 9.601], [8.635, 5.38, 7.95], [1.447, 2.0, 6.08], [7.413, 9.392, 10.708], [6.175, 2.131, 11.06], [6.593, 0.778, 14.616], [9.293, 4.077, 11.864], [1.28, 2.769, 10.841], [1.71, 0.561, 5.36], [4.258, 3.07, 9.599], [6.408, 9.711, 15.007], [3.375, 7.465, 6.318], [9.518, 6.581, 5.739], [7.516, 1.784, 11.89], [7.717, 8.217, 6.414], [4.27, 5.707, 9.624], [3.365, 7.484, 7.943], [2.111, 4.739, 6.463], [1.75, 7.866, 11.553], [8.258, 4.146, 8.925], [6.875, 0.624, 7.474], [3.033, 4.495, 7.759], [9.944, 7.774, 8.028], [7.284, 0.816, 13.145], [0.209, 3.326, 11.89], [5.924, 9.937, 6.926], [8.842, 2.826, 8.173], [9.918, 9.584, 9.957], [4.935, 7.755, 5.862], [0.576, 4.932, 6.962], [10.242, 9.147, 5.833], [1.013, 7.492, 10.147], [8.48, 10.326, 9.906], [5.793, 2.662, 9.583], [5.98, 1.523, 8.466], [8.864, 7.256, 10.417], [4.702, 7.3, 11.876], [8.982, 4.415, 10.329], [7.096, 1.774, 15.77], [1.67, 0.915, 8.69], [10.326, 1.927, 6.203], [8.086, 10.448, 8.319], [2.064, 4.061, 10.234], [2.99, 4.905, 14.663], [8.328, 0.849, 20.505], [3.43, 6.491, 18.368], [1.326, 4.41, 24.179], [2.729, 5.985, 16.498], [8.332, 5.855, 22.649], [8.321, 3.345, 19.941], [4.941, 8.649, 20.198], [8.28, 10.176, 18.74], [8.29, 8.622, 20.079], [4.068, 1.267, 17.17], [6.574, 2.02, 22.173], [10.04, 2.068, 20.109], [1.32, 1.967, 24.116], [6.513, 3.668, 17.945], [3.075, 3.263, 23.756], [8.37, 6.03, 20.468], [6.576, 3.27, 23.76], [1.109, 4.807, 16.666], [4.829, 9.661, 24.176], [1.123, 10.042, 18.822], [10.073, 7.262, 22.158], [3.041, 7.582, 20.064], [9.944, 0.847, 18.482], [3.05, 9.411, 18.773], [5.494, 2.807, 16.45], [4.88, 10.216, 18.908], [6.579, 9.989, 22.362], [8.332, 9.667, 24.174], [6.487, 2.249, 20.091], [3.079, 4.734, 22.364], [1.338, 6.193, 20.484], [6.603, 7.475, 20.098], [10.076, 9.989, 22.352], [4.834, 8.425, 13.093], [3.074, 2.012, 22.168], [9.262, 3.633, 17.176], [4.83, 0.604, 22.654], [10.079, 8.516, 23.742], [1.327, 0.601, 22.641], [10.068, 2.016, 22.162], [1.608, 10.218, 16.738], [0.61, 3.476, 19.071], [6.468, 8.882, 18.208], [8.328, 1.974, 24.125], [4.83, 5.852, 22.652], [3.971, 3.226, 12.743], [3.081, 8.515, 23.746], [6.59, 7.268, 22.167], [3.083, 7.261, 22.163], [3.081, 9.985, 22.355], [4.823, 4.413, 24.184], [3.758, 9.913, 15.353], [1.171, 8.622, 20.21], [1.329, 7.219, 24.111], [5.017, 3.508, 20.078], [10.14, 7.248, 20.066], [8.207, 4.8, 18.612], [8.339, 7.224, 24.124], [6.578, 4.74, 22.37], [4.985, 0.809, 20.494], [8.327, 0.608, 22.647], [1.328, 5.847, 22.645], [4.884, 4.973, 18.82], [4.822, 1.97, 24.129], [6.593, 0.928, 18.518], [4.834, 7.22, 24.122], [8.328, 4.418, 24.18], [10.078, 4.734, 22.36], [4.782, 6.187, 20.53], [6.584, 8.517, 23.752], [10.075, 3.264, 23.752], [1.33, 9.661, 24.166], [4.359, 4.59, 13.773], [3.773, 1.593, 13.329], [3.006, 6.98, 11.91], [8.359, 7.994, 12.867], [5.097, 1.492, 14.488], [1.142, 0.825, 20.398], [9.933, 7.008, 15.033], [5.557, 4.124, 14.904], [1.279, 7.369, 16.846], [7.083, 8.648, 16.499], [5.636, 7.692, 15.965], [9.752, 6.148, 18.284], [4.513, 8.514, 14.822], [2.622, 0.873, 16.145], [10.024, 8.726, 18.237], [10.054, 7.365, 16.97], [9.39, 5.392, 12.818], [9.68, 6.992, 13.402], [8.226, 7.369, 16.636], [4.904, 5.83, 12.768], [8.194, 9.929, 16.675], [6.588, 6.09, 18.603], [3.316, 7.371, 15.093], [0.447, 3.447, 17.368], [2.426, 1.402, 14.447], [4.03, 4.298, 17.106], [1.498, 2.18, 16.74]]}, "run_times": ["melt and quench of 2 cells with the learned potential PET-MAD, 64 runs (171 atoms): 2,425 to 5,981 s each on 4 vCPUs (AMD EPYC, Intel Xeon).", "r²SCAN relaxation, 128 runs (171 atoms): 120 to 1,253 s each on 16 vCPUs (AMD EPYC, Intel Xeon).", "HSE06 single point, 4 runs (171 atoms): 640 to 1,909 s each on 16 vCPUs (AMD EPYC, Intel Xeon)."]}